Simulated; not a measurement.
{"formula": "TiFeRuIr", "space_group": "F-43m", "property": "optical response and colour of a metal", "method": {"name": "r²SCAN", "program": "dft", "known_error": "In our tests on 21 metals, its reflectance near 633 nm missed the measured one by 4 percentage points in the median, but by 19 to 28 in copper, TiN and AuAl₂, and in an earlier test by 38 in VN."}, "notes": ["The spectrum is that of independent particles, without local fields or spin–orbit coupling. The free electrons' damping isn't calculated, but taken as 0.1 eV. The transitions between bands are smeared by 0.1 eV, and their lifetimes, which would smooth peaks and dips, are left out.", "A reflectance is a flat surface's at normal incidence, and the colour is that of its mirror reflection in daylight. They and ε are means over polarisations. The film is free-standing and has that mean ε, and the sunlight is AM1.5G. The sphere is far smaller than the wavelength, and a value for a range is a mean over photon energy. The dip is the lowest clear local minimum from 390 to 750 nm, and its place is only rough.", "These are the figures of the magnetic order that is given, and can change much with that order. The plasma energy and colour can be far off if the moments are false.", "The lowest plasmon is taken as the first energy at which ε₁ rises through zero with an ε₂ under 2, or under 5 if that zero is sharp. The strongest peak of energy loss can lie far higher. Over 8 eV ε₁ often grazes zero, so the plasmon can be many eV wide, and another zero could have counted. Its energy hasn't been tested against measurement.", "The remaining notes are on the crystal's structure and ground state.", "r²SCAN puts the magnetic metals Cr, Fe and Co too low in energy beside many of their compounds, so one that has been made can seem unstable, most of all where that element is among its competing phases.", "The magnetic orders were compared without spin–orbit coupling, which is strong on Ru, and can change which is lowest.", "r²SCAN can give a metal moments that are too large, or that the real one lacks, and can choose the wrong order."], "values": {"unscreened_plasma_energy_of_free_electrons_eV": 3.38, "lowest_plasmon_eV": 20.55, "interband_onset_eV": null, "reflectance_percent": {"450 nm": 62, "550 nm": 55, "633 nm": 56, "650 nm": 58}, "permittivity_at_633_nm": {"ε1": 11, "ε2": 30}, "dip_in_reflectance": {"wavelength_nm": 560, "reflectance_percent": 54}, "interband_ε2": {"0.5 eV": 37, "0.75 eV": 33, "1 eV": 31, "1.25 eV": 29, "1.5 eV": 31, "2 eV": 29, "3 eV": 32, "5 eV": 10}, "colour_CIELAB": {"L*": 79, "a*": 3, "b*": -5, "C*": 6}, "sunlight_absorbed_by_an_opaque_piece_percent": 42, "daylight_through_a_10_nm_film_percent": 14, "absorption_of_a_small_sphere_in_water_um2_per_um3": {"400 to 700 nm": 6.9, "700 to 1350 nm": 2.9}, "mean_interband_ε2_from_800_to_2500_nm": 32}, "structure": {"cell": {"a": 6.073}, "sites": [["Ti", "4a", 0, 0, 0], ["Fe", "4b", 0.5, 0.5, 0.5], ["Ru", "4c", 0.25, 0.25, 0.25], ["Ir", "4d", 0.75, 0.75, 0.75]], "relaxed_in": "r²SCAN", "starting_structure": "a calculated one from the Alexandria database"}, "ground_state": {"method": "r²SCAN", "program": "dft", "energy_above_hull_meV_per_atom": 4, "magnetic_order": "ferromagnetic"}, "notes_on_the_results": {"notes": ["The mean ε₁ first rises through zero at 0.51 eV, but with an ε₂ of 46 that is too damped to count as a plasmon. The lowest zero that is sharp, or has little loss, is the plasmon at 20.55 eV.", "Up to 8 eV, the mean ε₂ of the transitions between bands has local peaks of 37 at 1.8 eV and 38 at 2.8 eV. It is already over 1 at 0.3 eV, the lowest energy that is looked at, so no onset is given. A clear window, in which it stays under 1 just above the plasmon, is looked for only where the plasmon lies under 5 eV.", "The absorption of a small sphere of it in water has no strong, clear peak between 0.5 and 5 eV, but rises to 46 μm² per μm³ by 5 eV. The sphere's plasmon needs ε₁ near −3.5 and a small ε₂."]}, "run_times": {"this_property": ["r²SCAN single point with independent-particle optics (4 atoms, 16×16×16 k-mesh, 72 bands, k·p interpolation between the k-points, spin-polarised): 91 s on 4 vCPUs (Intel Xeon)."]}}